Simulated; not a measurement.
{"formula": "MgCd3O4", "space_group": "Pmmm", "property": "point defect", "of": {"defect": "V on Mg's site"}, "method": {"name": "r²SCAN supercell at one k-point, searched from several starting structures in PBEsol, relaxed in VASP, given its energies by single points in our DFT code, corrected for its size, and set against HSE06's band edges", "program": "VASP 6.6.1 for the supercells' structures, with our DFT code for their energies, our DFT code for the band edges and the permittivity, and pydefect 0.10.1 for the correction", "known_error": "Twenty-nine levels of Ti to Cu, nearly all in tetrahedral semiconductors, were 0.2 eV from measured ones on average, but both in gaps of over 3.5 eV were 0.8 too high; formation energies were 0.5 eV off for Schottky and Frenkel pairs, nearly all in halides, and a like calculation of neutral oxygen vacancies was 0.8 eV off. All those tests but the oxygen vacancies' had VASP's energies for the supercells, and not our DFT code's. The cells weren't relaxed again in our DFT code, which would usually change the energies only slightly. A capture's relaxation and emission peak are more sensitive to that."}, "notes": ["Charges from +3 to +1 were calculated, in a supercell of 80 atoms whose images lie 10.3 Å apart. There, at one mean-value k-point, away from Γ, VASP relaxed 14 defect structures with PBEsol, and then, with r²SCAN, the best at each charge that the defect held. A relaxation stops, often at its first step in the second functional, once it is predicted to gain under 4 meV more in the first or 8 meV in the second, and that gain is counted. One that runs out of steps may have up to 50 meV left. The size correction (after Kumagai and Oba) uses a static permittivity of 17 to 71 by axis.", "Where V has a partly filled d or f shell, its levels are less sure, since r²SCAN misplaces such a shell.", "Only the nearest neighbours are listed, so longer bonds may be left out.", "The remaining notes are on the crystal's structure and ground state.", "The gap of an oxide of Zn, Cd, In or tetravalent Sn in r²SCAN is often half the real one."], "caution": "Some of these results are doubtful; see the notes after them.", "structure": {"cell": {"a": 3.233, "b": 4.614, "c": 6.56}, "sites": [["Mg", "1a", 0, 0, 0], ["Cd", "1c", 0, 0, 0.5], ["Cd", "2t", 0.5, 0.5, 0.2448], ["O", "1e", 0, 0.5, 0], ["O", "1g", 0, 0.5, 0.5], ["O", "2s", 0.5, 0, 0.2247]], "relaxed_in": "r²SCAN", "starting_structure": "a calculated one from the Open Quantum Materials Database"}, "values": {"host_band_gap_eV": 1.29, "stable_charges": [3, 2, 1], "further_charges_may_be_stable": true, "transition_levels": [{"charges": "+3/+2", "above_valence_band_eV": 0.85, "below_conduction_band_eV": 0.43, "kind": "electron localised at the defect"}, {"charges": "+2/+1", "above_valence_band_eV": null, "below_conduction_band_eV": null}], "formation_energy_with_fermi_level_at_valence_band_top_eV": {"+3": -4.15, "+2": -3.3, "+1": null}, "formation_energy_with_fermi_level_in_mid_gap_eV": -2.22, "growth_for_these_energies": {"favours_the_defect": "most", "chemical_potentials_from_elements_at_0_K_eV": {"V": -3.25, "Mg": -3.43}, "in_equilibrium_with": ["the phases into which the crystal would decompose, in its place", "elemental Cd", "solid CdO from the Materials Project", "solid MgO from the Materials Project", "solid Mg₃V₂O₈ from the Materials Project"]}, "unpaired_electrons": {"+3": 0, "+2": 1}, "capture_of_a_carrier": {"charge_before": 2, "captures": "hole", "zero_phonon_line_eV": 0.85, "relaxation_energy_eV": 0.67, "mean_phonon_energy_meV": 53, "huang_rhys_factor": 12.5, "classical_barrier_to_nonradiative_capture_eV": 0.01, "emission_peak_if_radiative_eV": null, "emission_width_at_300_K_eV": null}}, "ground_state": {"method": "r²SCAN", "program": "our DFT code", "energy_above_hull_meV_per_atom": 66, "magnetic_order": "none"}, "notes_on_the_results": {"notes": ["Its formation energy is below zero at every Fermi level, so either the crystal takes up this defect in bulk, or a competing phase that would limit it isn't listed.", "Aligned by the mean electrostatic potential, HSE06's valence-band top lies 0.72 eV below r²SCAN's, and its conduction-band bottom 0.12 eV above r²SCAN's, whose gap is 0.44 eV with the supercell's settings. Unless it is said below, a deep level stays put while those edges move, so its depth changes by that edge's shift.", "The formation energies and levels are from single points in our DFT code with r²SCAN, at the same k-point, on the structures that VASP relaxed: the perfect cell's and the defect's at charges of +3 and +2, and also as the trapped electron distorts it. The elements' energies are our DFT code's too, as the chemical potentials are. The structures, the spins, the orbitals that decide which states count, the band masses and the relaxation that follows a capture are VASP's. So are r²SCAN's own gap and band edges above.", "At the level (+3/+2) the electron is localised on a single V (one with 6 O neighbours). Its energy is taken from the orbital that it fills, in the distorted cell with that orbital empty, since r²SCAN would spread it out, and moves with the conduction-band bottom from r²SCAN to HSE06. The level (+2/+1) isn't given: a further electron may well be held like the one before it, but this method can't show how deeply. It isn't known whether the defect can turn negative.", "At a charge of +3, it has 6 O at 1.87 to 1.99 Å, where Mg had 6 O at 2.19 to 2.31 Å. At a charge of +2 the defect has the localised electron. 84% of its orbital is on one V. The V's 6 bonds to O, of 1.87 to 1.99 Å, change by between −0.04 and +0.16 Å.", "These energies put the crystal 66 meV per atom above its competing phases of other formulas, so it is taken as level with them, which narrows the chemical potentials' range or fixes them.", "At a charge of +2 the defect can capture a hole from the valence-band top, which frees 0.85 eV. The atoms then move, by 1.7 amu^½ Å in mass-weighted distance, and give 0.67 eV to phonons, so the emission peaks at 0.19 eV. Of that relaxation, 0.32 eV is the correction for the cell's size, mostly for the ions' polarisation beyond it. The motion and its forces are only those within the cell. By the forces that set off that motion, the phonons' mean energy is 53 meV, and so the Huang–Rhys factor is 12. That makes the band 0.44 eV wide at half its height in the cold, and 0.50 eV at 300 K. The two states' parabolas cross 0.01 eV up, which is the classical barrier to capture without light. Any error in HSE06's gap passes into these energies. Stiff modes rule the phonons' mean energy, so the Huang–Rhys factor is a lower bound. This isn't the light of a transition within V's own d or f shells, which wasn't calculated. By these energies so much of what the capture frees goes to phonons that it would hardly give light, so its peak and width are only for information. In our tests in GaN, this method's emission peaks were 0.15 to 0.9 eV too low.", "Whether a charge more negative than +1 is stable isn't known, since that turns on an energy that this method can't give.", "These numbers aren't settled, and are only for information. With the Fermi level at the valence-band top, the formation energy came out at −2.03 eV or less at a charge of +1 and −0.74 eV or less at 0. A bound isn't a run's energy, but that of the next charge with a weakly bound carrier added.", "O₂ is taken as no richer than at 1000 K and 1 bar, and all else is at 0 K. No growth is in equilibrium with so unstable a crystal. Its own atoms' chemical potentials are on average 0.07 eV higher than those that are used, and one element's may be many times that, which would shift the formation energies, but not the levels.", "Another form of this crystal is 5 meV per atom lower, so this one may be unstable to a distortion that this supercell can't hold."]}, "run_times": {"this_property": ["Our DFT code, r²SCAN single point (8 atoms, 96 k-points): 7 s on 4 vCPUs (Intel Xeon).", "Our DFT code, HSE06 single point with band energies (8 atoms, 144 k-points, bands at 3 k-points): 56 s on 16 vCPUs (Intel Xeon).", "Our DFT code, r²SCAN single point with band energies (8 atoms, 250 k-points, bands at 4 k-points): 12 s on 4 vCPUs (Intel Xeon).", "Our DFT code, r²SCAN DFPT Γ-point phonons, permittivity and Born charges with their ground state (8 atoms, 360 k-points, further k-points of its own for the field's response): 77 s on 16 vCPUs (Intel Xeon).", "Our DFT code, r²SCAN DFPT Γ-point phonons with their ground state (8 atoms, 1,540 k-points): 74 s on 16 vCPUs (Intel Xeon).", "pydefect, finite-size charge corrections, 23 runs: 2 to 5 s each on 4 vCPUs (AMD EPYC), summing to 57 s.", "Our DFT code, r²SCAN single point, 4 runs (80 atoms, 1 k-point): from 29 s (charged cell) to 2.3 min (spin-polarised, charged cell) on 4 vCPUs (Intel Xeon), summing to 5.6 min.", "Our DFT code, r²SCAN single point with band energies (8 atoms, 250 k-points, bands at 20 k-points): 27 s on 4 vCPUs (Intel Xeon).", "Its runs, timed or not, include those on the perfect crystal, and any on an element, but not those behind its hull of competing phases."]}}